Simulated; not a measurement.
{"material": "monolayer PtS₂ on Nb₂CS₂", "family": "contacts to monolayer semiconductors", "design": {"channel": "PtS2", "contact": "Nb2CS2", "face": null}, "system": "monolayer PtS₂ on Nb₂CS₂", "channel": "PtS₂", "contact": "Nb₂CS₂", "contact_structure": "sulfur-ended MXene", "contact_face": "(0001)", "method": "One unstrained sheet on a slab of the contact, relaxed in r²SCAN+rVV10 by our DFT code, with 0.1 eV of Gaussian smearing, from a structure that the learned potential PET-MAD had chosen and relaxed. The free sheet's HSE06 band edges, with spin–orbit shifts from r²SCAN in VASP, are placed by the electrostatic potential at the sheet's innermost atoms. The values are the cells' weighted mean.", "check_against_measurements": {"summary": "Against published spectra of 18 monolayers on clean conductors (such as those of Bruix et al.), hole barriers were 0.20 eV off (root mean square, and 0.64 at worst), and the change from one channel to another 0.13 eV off, while three monolayer transistors' electron barriers (Xing et al. and Liu et al.) were 0.16 to 0.63 eV under the calculated ones. The change from one contact to another is much less sure: in those spectra it was 0.23 eV off, no better than predicting no change (0.20), and in devices, mostly of thicker flakes that were calculated as one sheet, it was 0.34 eV off against 0.42, a gain that rests on one laboratory's series, with only 5 of 14 large calculated changes measured at half their size or more. One more measured contact gave no result, as its relaxation didn't settle. A later comparison, with one spectrum each of MoSSe, WSSe, PtTe₂, phosphorene, arsenene and PbI₂ (such as that of Sakano et al.), was worse: their hole barriers were 0.38 eV off (0.73 for phosphorene), and a change of channel 0.41 eV, against 0.73 for predicting none. Beyond those, only the dichalcogenides of Mo and W, PtSe₂, InSe and GaSe were compared. The other properties, the metallic compounds and most of the other contacts weren't.", "properties": {"electron barrier": {"bar": "missed, with an error of 0.23 eV in a change of contact in spectra, against 0.20 for predicting no change, though it met the bar in devices and, over all the spectra, for a change of channel", "least_change_taken_as_resolved": "0.45 eV"}, "hole barrier": {"bar": "missed, with an error of 0.23 eV in a change of contact in spectra, against 0.20 for predicting no change, though it met the bar in devices and, over all the spectra, for a change of channel", "least_change_taken_as_resolved": "0.45 eV"}}, "failed": {"a barrier's change between two contacts, against spectra": "an error in a change of 0.23 eV, against a bar of 0.40 and 0.20 for predicting no change, though it beat that against devices"}}, "limits": "This is an ideal, clean and static contact to an undoped sheet, unlike a metal that is evaporated straight onto one. The free sheet's edges are moved rigidly, which leaves out the contact's screening of the gap and the mixing of their states. Barriers read from transistors can be far lower. Only pure Fe, Co and Ni have spin, and no charge density wave is looked for, though a contact's free top layer can relax into one. The sheet can shift one thin slab's work function by up to about 0.3 eV.", "definitions": "The electron barrier is the sheet's conduction edge less the Fermi level, and the hole barrier the Fermi level less its valence edge. The spacing is between the two facing planes of atoms. The work of separation parts the two without letting either relax.", "free_sheet": {"structure": "1T", "lattice_A": [3.523, 3.523], "ionisation_energy_eV": 6.964, "electron_affinity_eV": 4.313}, "values": {"electron_barrier_eV": 1.482, "hole_barrier_eV": 1.169, "work_function_of_slab_underside_eV": 5.945, "vacuum_level_change_on_adding_sheet_eV": -0.145, "rigid_work_of_separation_J_per_m2": 0.282, "spacing_between_outer_planes_A": 3.237}, "cells": [{"contact_thickness": "2 layers", "contact_strains": [0.0324, 0.0324], "area_A2": 129.0, "weight": 1, "values": {"electron_barrier_eV": 1.482, "hole_barrier_eV": 1.169, "work_function_of_slab_underside_eV": 5.945, "vacuum_level_change_on_adding_sheet_eV": -0.145, "rigid_work_of_separation_J_per_m2": 0.282, "spacing_between_outer_planes_A": 3.237}, "largest_force_eV_per_A": 0.009, "structure_from_learned_potential": {"cell_A": [[0.0, 12.205, 0.0], [-10.57, -6.103, 0.0], [0.0, 0.0, 33.98]], "symbols": ["Pt", "S", "S", "Pt", "S", "S", "Pt", "S", "S", "Pt", "S", "S", "Pt", "S", "S", "Pt", "S", "S", "Pt", "S", "S", "Pt", "S", "S", "Pt", "S", "S", "Pt", "S", "S", "Pt", "S", "S", "Pt", "S", "S", "S", "S", "S", "S", "S", "S", "S", "S", "S", "S", "S", "S", "S", "Nb", "Nb", "Nb", "Nb", "Nb", "Nb", "Nb", "Nb", "Nb", "Nb", "Nb", "Nb", "Nb", "C", "C", "C", "C", "C", "C", "C", "C", "C", "C", "C", "C", "C", "Nb", "Nb", "Nb", "Nb", "Nb", "Nb", "Nb", "Nb", "Nb", "Nb", "Nb", "Nb", "Nb", "S", "S", "S", "S", "S", "S", "S", "S", "S", "S", "S", "S", "S", "S", "S", "S", "S", "S", "S", "S", "S", "S", "S", "S", "S", "S", "Nb", "Nb", "Nb", "Nb", "Nb", "Nb", "Nb", "Nb", "Nb", "Nb", "Nb", "Nb", "Nb", "C", "C", "C", "C", "C", "C", "C", "C", "C", "C", "C", "C", "C", "Nb", "Nb", "Nb", "Nb", "Nb", "Nb", "Nb", "Nb", "Nb", "Nb", "Nb", "Nb", "Nb", "S", "S", "S", "S", "S", "S", "S", "S", "S", "S", "S", "S", "S"], "positions_A": [[-18.467, 1.282, 25.709], [-18.462, 3.317, 26.956], [-16.701, 2.3, 24.468], [-14.942, 1.28, 25.717], [-14.935, 3.311, 26.976], [-13.177, 2.286, 24.469], [-16.69, 4.33, 25.717], [-16.68, 6.365, 26.972], [-14.927, 5.346, 24.468], [-18.448, 7.377, 25.726], [-18.46, 9.415, 26.98], [-16.691, 8.412, 24.489], [-13.174, 4.319, 25.716], [-13.167, 6.364, 26.955], [-11.421, 5.324, 24.464], [-14.927, 7.384, 25.709], [-14.927, 9.425, 26.957], [-13.177, 8.402, 24.441], [-16.702, 10.44, 25.724], [-16.708, 12.48, 26.972], [-14.95, 11.465, 24.466], [-9.658, 4.319, 25.724], [-9.665, 6.367, 26.956], [-7.906, 5.344, 24.487], [-11.415, 7.375, 25.686], [-11.413, 9.414, 26.93], [-9.653, 8.392, 24.441], [-13.176, 10.434, 25.688], [-13.178, 12.459, 26.958], [-11.406, 11.447, 24.444], [-9.646, 10.429, 25.688], [-9.647, 12.452, 26.959], [-7.866, 11.452, 24.468], [-11.413, 13.47, 25.711], [-11.42, 15.501, 26.973], [-9.643, 14.484, 24.49], [0.007, 0.015, 21.246], [-0.816, 3.291, 21.254], [-3.257, 0.937, 21.251], [-5.7, -1.407, 21.249], [-8.126, -3.749, 21.251], [-1.634, 6.584, 21.25], [-4.064, 4.218, 21.246], [-6.517, 1.873, 21.232], [-8.959, -0.461, 21.245], [-2.442, 9.871, 21.249], [-4.874, 7.513, 21.25], [-7.306, 5.165, 21.232], [-9.762, 2.836, 21.232], [-8.672, 6.575, 19.659], [-9.49, -2.348, 19.662], [-1.359, 1.41, 19.662], [-3.801, -0.939, 19.66], [-6.234, -3.288, 19.66], [-10.307, 0.942, 19.658], [-2.17, 4.695, 19.662], [-4.61, 2.343, 19.659], [-7.055, -0.006, 19.657], [-0.548, 10.336, 19.657], [-2.984, 7.985, 19.66], [-5.416, 5.633, 19.657], [-7.863, 3.287, 19.652], [-10.03, -4.22, 18.505], [-0.274, 5.168, 18.505], [-2.712, 2.82, 18.505], [-5.153, 0.472, 18.503], [-7.592, -1.876, 18.504], [-1.087, 8.456, 18.504], [-3.523, 6.106, 18.504], [-5.963, 3.758, 18.502], [-8.406, 1.412, 18.502], [-1.9, -0.463, 18.504], [-4.339, 9.392, 18.504], [-6.776, 7.045, 18.503], [-9.217, 4.7, 18.502], [-0.001, 0.004, 17.348], [-0.815, 3.288, 17.349], [-3.254, 0.941, 17.348], [-5.694, -1.407, 17.347], [-8.132, -3.752, 17.348], [-1.629, 6.574, 17.348], [-4.066, 4.226, 17.348], [-6.506, 1.879, 17.346], [-8.948, -0.467, 17.348], [-2.441, 9.862, 17.347], [-4.879, 7.513, 17.347], [-7.318, 5.167, 17.346], [-9.76, 2.82, 17.346], [-8.673, 6.572, 15.765], [-9.486, -2.347, 15.765], [-1.355, 1.408, 15.765], [-3.794, -0.939, 15.765], [-6.234, -3.286, 15.765], [-10.299, 0.939, 15.765], [-2.168, 4.694, 15.765], [-4.607, 2.347, 15.765], [-7.047, 0.0, 15.765], [-0.542, 10.327, 15.765], [-2.981, 7.98, 15.765], [-5.42, 5.633, 15.765], [-7.86, 3.286, 15.765], [0.0, 0.0, 12.484], [-0.813, 3.286, 12.484], [-3.252, 0.939, 12.484], [-5.692, -1.408, 12.484], [-8.131, -3.755, 12.484], [-1.626, 6.572, 12.484], [-4.065, 4.225, 12.484], [-6.504, 1.878, 12.484], [-8.944, -0.469, 12.484], [-2.439, 9.858, 12.484], [-4.878, 7.511, 12.484], [-7.318, 5.164, 12.484], [-9.757, 2.816, 12.484], [-8.673, 6.572, 10.9], [-9.486, -2.347, 10.9], [-1.355, 1.408, 10.9], [-3.794, -0.939, 10.9], [-6.234, -3.286, 10.9], [-10.299, 0.939, 10.9], [-2.168, 4.694, 10.9], [-4.607, 2.347, 10.9], [-7.047, 0.0, 10.9], [-0.542, 10.327, 10.9], [-2.981, 7.98, 10.9], [-5.42, 5.633, 10.9], [-7.86, 3.286, 10.9], [-10.028, -4.225, 9.741], [-0.271, 5.164, 9.741], [-2.71, 2.816, 9.741], [-5.149, 0.469, 9.741], [-7.589, -1.878, 9.741], [-1.084, 8.45, 9.741], [-3.523, 6.102, 9.741], [-5.962, 3.755, 9.741], [-8.402, 1.408, 9.741], [-1.897, -0.469, 9.741], [-4.336, 9.388, 9.741], [-6.776, 7.041, 9.741], [-9.215, 4.694, 9.741], [0.0, 0.0, 8.586], [-0.813, 3.286, 8.586], [-3.252, 0.939, 8.586], [-5.692, -1.408, 8.586], [-8.131, -3.755, 8.586], [-1.626, 6.572, 8.586], [-4.065, 4.225, 8.586], [-6.504, 1.878, 8.586], [-8.944, -0.469, 8.586], [-2.439, 9.858, 8.586], [-4.878, 7.511, 8.586], [-7.318, 5.164, 8.586], [-9.757, 2.816, 8.586], [-8.673, 6.572, 7.0], [-9.486, -2.347, 7.0], [-1.355, 1.408, 7.0], [-3.794, -0.939, 7.0], [-6.234, -3.286, 7.0], [-10.299, 0.939, 7.0], [-2.168, 4.694, 7.0], [-4.607, 2.347, 7.0], [-7.047, 0.0, 7.0], [-0.542, 10.327, 7.0], [-2.981, 7.98, 7.0], [-5.42, 5.633, 7.0], [-7.86, 3.286, 7.0]]}, "structure_after_dft": {"cell_A": [[0.0, 12.205, 0.0], [-10.57, -6.103, 0.0], [0.0, 0.0, 33.98]], "symbols": ["Pt", "S", "S", "Pt", "S", "S", "Pt", "S", "S", "Pt", "S", "S", "Pt", "S", "S", "Pt", "S", "S", "Pt", "S", "S", "Pt", "S", "S", "Pt", "S", "S", "Pt", "S", "S", "Pt", "S", "S", "Pt", "S", "S", "S", "S", "S", "S", "S", "S", "S", "S", "S", "S", "S", "S", "S", "Nb", "Nb", "Nb", "Nb", "Nb", "Nb", "Nb", "Nb", "Nb", "Nb", "Nb", "Nb", "Nb", "C", "C", "C", "C", "C", "C", "C", "C", "C", "C", "C", "C", "C", "Nb", "Nb", "Nb", "Nb", "Nb", "Nb", "Nb", "Nb", "Nb", "Nb", "Nb", "Nb", "Nb", "S", "S", "S", "S", "S", "S", "S", "S", "S", "S", "S", "S", "S", "S", "S", "S", "S", "S", "S", "S", "S", "S", "S", "S", "S", "S", "Nb", "Nb", "Nb", "Nb", "Nb", "Nb", "Nb", "Nb", "Nb", "Nb", "Nb", "Nb", "Nb", "C", "C", "C", "C", "C", "C", "C", "C", "C", "C", "C", "C", "C", "Nb", "Nb", "Nb", "Nb", "Nb", "Nb", "Nb", "Nb", "Nb", "Nb", "Nb", "Nb", "Nb", "S", "S", "S", "S", "S", "S", "S", "S", "S", "S", "S", "S", "S"], "positions_A": [[-18.465, 1.281, 25.628], [-18.463, 3.316, 26.87], [-16.701, 2.299, 24.383], [-14.942, 1.278, 25.632], [-14.936, 3.309, 26.885], [-13.178, 2.286, 24.384], [-16.692, 4.33, 25.633], [-16.683, 6.361, 26.886], [-14.93, 5.344, 24.383], [-18.453, 7.377, 25.647], [-18.46, 9.413, 26.896], [-16.696, 8.407, 24.407], [-13.175, 4.321, 25.632], [-13.167, 6.361, 26.868], [-11.417, 5.325, 24.383], [-14.93, 7.381, 25.628], [-14.926, 9.418, 26.873], [-13.179, 8.398, 24.361], [-16.701, 10.436, 25.645], [-16.706, 12.477, 26.885], [-14.952, 11.459, 24.384], [-9.656, 4.322, 25.645], [-9.662, 6.369, 26.872], [-7.902, 5.342, 24.406], [-11.415, 7.376, 25.606], [-11.414, 9.412, 26.847], [-9.651, 8.391, 24.362], [-13.176, 10.431, 25.608], [-13.179, 12.456, 26.87], [-11.409, 11.448, 24.364], [-9.649, 10.429, 25.608], [-9.652, 12.45, 26.875], [-7.871, 11.453, 24.386], [-11.415, 13.473, 25.63], [-11.421, 15.502, 26.886], [-9.644, 14.488, 24.409], [0.01, 0.005, 21.148], [-0.813, 3.286, 21.161], [-3.256, 0.932, 21.153], [-5.698, -1.412, 21.152], [-8.123, -3.756, 21.153], [-1.63, 6.58, 21.152], [-4.065, 4.214, 21.148], [-6.513, 1.87, 21.133], [-8.954, -0.465, 21.146], [-2.439, 9.865, 21.152], [-4.873, 7.508, 21.153], [-7.306, 5.159, 21.134], [-9.758, 2.828, 21.132], [-8.668, 6.572, 19.572], [-9.486, -2.35, 19.579], [-1.357, 1.409, 19.579], [-3.799, -0.94, 19.574], [-6.23, -3.289, 19.574], [-10.302, 0.942, 19.572], [-2.166, 4.695, 19.579], [-4.608, 2.343, 19.572], [-7.051, -0.006, 19.57], [-0.545, 10.334, 19.57], [-2.98, 7.985, 19.574], [-5.413, 5.632, 19.571], [-7.859, 3.286, 19.565], [-10.028, -4.224, 18.406], [-0.272, 5.163, 18.405], [-2.709, 2.816, 18.406], [-5.151, 0.467, 18.402], [-7.591, -1.881, 18.404], [-1.086, 8.453, 18.402], [-3.52, 6.102, 18.404], [-5.96, 3.754, 18.4], [-8.404, 1.407, 18.399], [-1.899, -0.466, 18.404], [-4.337, 9.388, 18.404], [-6.772, 7.041, 18.402], [-9.214, 4.697, 18.4], [0.001, 0.003, 17.236], [-0.813, 3.286, 17.239], [-3.251, 0.936, 17.237], [-5.692, -1.41, 17.236], [-8.129, -3.754, 17.237], [-1.629, 6.572, 17.236], [-4.063, 4.222, 17.236], [-6.505, 1.874, 17.233], [-8.947, -0.471, 17.235], [-2.441, 9.859, 17.236], [-4.877, 7.511, 17.236], [-7.315, 5.165, 17.233], [-9.759, 2.818, 17.232], [-8.673, 6.572, 15.659], [-9.486, -2.347, 15.659], [-1.355, 1.408, 15.659], [-3.794, -0.939, 15.659], [-6.234, -3.286, 15.659], [-10.299, 0.939, 15.659], [-2.168, 4.694, 15.659], [-4.607, 2.347, 15.659], [-7.047, 0.0, 15.659], [-0.542, 10.327, 15.659], [-2.981, 7.98, 15.659], [-5.42, 5.633, 15.659], [-7.86, 3.286, 15.659], [0.0, 0.0, 12.642], [-0.813, 3.286, 12.642], [-3.252, 0.939, 12.642], [-5.692, -1.408, 12.642], [-8.131, -3.755, 12.642], [-1.626, 6.572, 12.642], [-4.065, 4.225, 12.642], [-6.504, 1.878, 12.642], [-8.944, -0.469, 12.642], [-2.439, 9.858, 12.642], [-4.878, 7.511, 12.642], [-7.318, 5.164, 12.642], [-9.757, 2.816, 12.642], [-8.673, 6.572, 11.066], [-9.486, -2.347, 11.066], [-1.355, 1.408, 11.066], [-3.794, -0.939, 11.066], [-6.234, -3.286, 11.066], [-10.299, 0.939, 11.066], [-2.168, 4.694, 11.066], [-4.607, 2.347, 11.066], [-7.047, 0.0, 11.066], [-0.542, 10.327, 11.066], [-2.981, 7.98, 11.066], [-5.42, 5.633, 11.066], [-7.86, 3.286, 11.066], [-10.028, -4.225, 9.897], [-0.271, 5.164, 9.897], [-2.71, 2.816, 9.897], [-5.149, 0.469, 9.897], [-7.589, -1.878, 9.897], [-1.084, 8.45, 9.897], [-3.523, 6.102, 9.897], [-5.962, 3.755, 9.897], [-8.402, 1.408, 9.897], [-1.897, -0.469, 9.897], [-4.336, 9.388, 9.897], [-6.776, 7.041, 9.897], [-9.215, 4.694, 9.897], [0.0, 0.0, 8.73], [-0.813, 3.286, 8.73], [-3.252, 0.939, 8.73], [-5.692, -1.408, 8.73], [-8.131, -3.755, 8.73], [-1.626, 6.572, 8.73], [-4.065, 4.225, 8.73], [-6.504, 1.878, 8.73], [-8.944, -0.469, 8.73], [-2.439, 9.858, 8.73], [-4.878, 7.511, 8.73], [-7.318, 5.164, 8.73], [-9.757, 2.816, 8.73], [-8.673, 6.572, 7.153], [-9.486, -2.347, 7.153], [-1.355, 1.408, 7.153], [-3.794, -0.939, 7.153], [-6.234, -3.286, 7.153], [-10.299, 0.939, 7.153], [-2.168, 4.694, 7.153], [-4.607, 2.347, 7.153], [-7.047, 0.0, 7.153], [-0.542, 10.327, 7.153], [-2.981, 7.98, 7.153], [-5.42, 5.633, 7.153], [-7.86, 3.286, 7.153]]}}], "run_times": ["starting structure from the learned potential PET-MAD (166 atoms): 74 s on 16 vCPUs (AMD EPYC).", "r²SCAN+rVV10 relaxation in our DFT code (166 atoms): 618 s on 60 vCPUs (AMD EPYC).", "r²SCAN+rVV10 single point in our DFT code (166 atoms): 223 s on 60 vCPUs (AMD EPYC).", "r²SCAN+rVV10 single points on the whole and its two parts in our DFT code (166 atoms): 148 s on 60 vCPUs (AMD EPYC)."]}